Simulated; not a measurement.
{"property": "capture of carriers at a defect's level", "host": "bixbyite In₂O₃", "formula": "In2O3", "space_group": "Ia-3", "defect": "Mg on a site of In next to a vacancy of In", "symbol": "Mg_In–v_In", "level": "(0/-1)", "lies_on": "site 1 of In's 2 kinds (6 O at a mean 2.18 Å in the crystal) and site 2 of In's 2 kinds (6 O at a mean 2.19 Å in the crystal)", "series": ["Capture at the levels of Mg_In–v_In in bixbyite In₂O₃", "Capture at the (0/-1) level of Mg_In in bixbyite In₂O₃, alone and with a neighbouring defect", "Capture at the (0/-1) level of v_In in bixbyite In₂O₃, alone and with a neighbouring defect"], "method": "Every value is calculated by DFT, and not measured, in our plane-wave PAW DFT code. Each is under its method's name: the screened hybrid HSE06; DD-r²SCAN, which is r²SCAN with a share of 1/ε∞ = 0.232 of unscreened exact exchange; the middle-range hybrid HISS; or plain r²SCAN, whose gap is too narrow. The cell has 160 sites, on r²SCAN's lattice, with one mean-value k-point and smooth cutoffs centred on 510 eV (HSE06 and HISS) and 540 eV (DD-r²SCAN and r²SCAN). Each charge's start came from a search of many sites, shapes and spins in r²SCAN and HSE06, on an earlier build. HSE06 relaxed those starts. To find two states that a downhill path joins, one charge's structure is then given the other charge and relaxed. Each method relaxed both states at those spins, and followed each along the line through the minima, with closed shells kept unpolarised. Lower electronic states were searched for at both minima's structures, and not at the other points. The points take a looser SCF tolerance than the default, which moved a test's energy by under 0.2 meV. Where the carrier leaves its orbital on the defect, the difference of the two curves is extended as a straight line. Levels have Kumagai and Oba's correction (Phys. Rev. B 89, 195205), and count from that method's own band edges. The ions beyond the cell are added, as a second vibration that a point charge displaces, to the relaxation energies, Huang–Rhys factors, light, barriers and cross-sections. Cross-sections follow Alkauskas, Yan and Van de Walle (Phys. Rev. B 90, 075202), on each method's anharmonic curves. All take HSE06's electron–phonon coupling with the bands within 26 meV of the edge, uncorrected for the cell's charge, and a point charge's Sommerfeld factor at HSE06's harmonic mean mass. That analysis is by our own code. There is no spin–orbit coupling, dispersion term, vibrational entropy or narrowing of the gap by vibrations.", "lab_check": {"result": "This kind missed most of the marks that were set before it was compared with measurements. Only its levels passed. The figures are HSE06's, mostly for Si, Ge and GaN, and no gate oxide or silicon nitride was checked.", "levels": "Passed in HSE06 and DD-r²SCAN, and missed in the other two. 55 of 57 were found, and missed by 0.13 eV on average (10% of the gap), and by up to 0.67. DD-r²SCAN's missed by 0.13, HISS's by 0.18 and r²SCAN's by 0.28. Differences within a host missed by 0.14 eV, which is 90% of their mean size, though those over 0.2 eV had the right sign in 93% of pairs. The only three in oxides (Ga₂O₃ and ZnO) were all about 0.4 eV too shallow (34 to 71% of their depth). HSE06's gaps of GaN and AlN are 8% too narrow, and the other hybrids' 5 to 16% too wide. Oxides' gaps may be further off.", "relaxation_energies": "Missed. 20 were too large by 0.17 eV on average (53% of the measured mean), as an offset and not a factor, and the other hybrids' were larger still. In GaN about 0.07 eV of that comes from how the measured ones are defined. Changes within a host were good to 28%, and those over 0.1 eV had the right sign in 96% of pairs. Ten phonon energies were 37% too low, largely as they leave out the ions beyond the cell.", "light": "Missed. All 16 energies were too low, by 0.45 eV on average (17%; DD-r²SCAN's missed by 12% and HISS's by 11%) and by up to 1.3 in ZnO, though changes over 0.2 eV within a host all had the right sign. Ten widths in GaN were within 11% on average, but their order was unreliable.", "cross_sections": "Missed badly. 30 of 44 got a value. The 16 that release under three times their relaxation energy were off by a median factor of 10, and by up to 10⁵. The other 14 were off by a median factor of about 6,000, and by up to 10¹⁰ or more, nearly all too low, as were all 7 at attractive centres.", "barriers": "Missed. The cross-sections' own had a value for only 11, which missed by 0.02 eV on average, or as much as their size. Of the 16 classical barriers on the curves, 8 were under 0.1 eV, and the rest were 0.12 to 2.3 eV. So a high barrier or a small cross-section here doesn't show that the real capture is slow."}, "known_error": "A random sample, of 69 levels of 25 defects, was repeated in HSE06 in a cell about twice as large, at one k-point. In gaps over 2 eV the levels moved by 0.3% of the gap on average, the relaxation energies by 1.5% of their mean and the barriers by 5% of theirs. In narrower gaps those were 1.3%, 7% and 27%, the last mostly in a few cases. Cross-sections typically moved under twofold, but at worst by over 10⁵ (in Ge). By the later, fuller set of those repeats, about one in nine distances between the minima, and one in seven Huang–Rhys factors, moved by 10% or more. Searching 26 crossings in all coordinates changed their barriers by about 20% of their mean, and lowered 5 by over 0.1 eV. In a small cell, VASP's HSE06 repeated 172 sums of the two relaxation energies to 0.3% of their mean in the wider gaps, and to 0.5% in the narrower. In one more it ended in another electronic state, and was 55% higher. A barrier that rests on an extended curve is rough. Searching 61 defects again, with three times the random moves, found a lower state at 7 of their 183 stable charges (4%).", "definitions": "Q is the mass-weighted distance along the straight line from the higher charge's minimum (x = 0) to the lower's (x = 1). A charge's relaxation energy is its energy at the other's structure above its own minimum. Its phonon energy is from the cell's curvature along Q about that minimum, and its Huang–Rhys factor counts the phonons in its relaxation. A barrier on the curves is the least classical energy at which the two states meet, with the carrier at its band's edge. Tunnelling or a crossing off the line can make a real activation energy far lower, and a repulsive centre's field adds to it. Marcus's is (released − λ)²/4λ, for the mean relaxation energy λ, where the two are within twofold. A capture is inverted if it releases more than the final charge's relaxation energy. Light's energies are vertical ones, between the level and that band's edge. They're given where they lie in the gap and both charges keep the carrier on the defect, and don't show that it glows. A width is at half height, for a Gaussian. It takes one vibration along the line for all those in the cell, and so is narrower than they would give wherever soft and stiff ones both take part. A cross-section is for direct capture by many phonons alone, into one final structure, and is the coefficient over √(3kT/m), with the density-of-states mass. It leaves out capture through excited or hydrogen-like states, other vibrations, Auger capture and light, so a real one can be far larger. The carrier is taken to be in its band, though many oxides trap holes by themselves. A host's atom between the sites, with an empty site beside it, has sometimes just swung aside by about 1 Å, with its bonds whole. A small v is a vacancy.", "notes_with_values_in_HSE06_unless_they_name_another_method": ["In this host HSE06 traps a hole with no defect, about 0.12 eV from its band's edge. So a defect binds one only by as much as its level is deeper than that.", "Some of these results are doubtful; see the notes after them."], "band_gap_eV": {"HSE06": 2.6, "DD-r²SCAN": 3.52, "HISS": 3.55, "r²SCAN": 1.67}, "level_above_valence_band_eV": {"HSE06": 1.59, "DD-r²SCAN": 2.04, "HISS": 1.99, "r²SCAN": 0.85}, "distance_between_the_minima_u½Å": {"HSE06": 4.56, "DD-r²SCAN": 4.57, "HISS": 4.63, "r²SCAN": 4.33}, "longest_move_of_an_atom_Å": {"HSE06": 0.61, "DD-r²SCAN": 0.62, "HISS": 0.65, "r²SCAN": 0.57}, "part_of_each_relaxation_energy_from_ions_beyond_the_cell_eV": 0.22, "states": [{"charge": 0, "net_spin_μB": 2, "structure_in_HSE06": "One O lies between the sites, with 1 O at 1.19 Å. One Mg lies on a 6-fold site of In, with 5 O at 1.99 to 2.16 Å. A 6-fold site of In is empty, 1.31 Å from the O and 4.08 Å from the Mg. A 4-fold site of O is empty, 1.00 Å from the O and 4.23 Å from the Mg. The two empty sites are 2.14 Å apart. Those two atoms are 3.63 Å apart. Of the host's other atoms, these have drawn apart: In–O from 2.21 to 2.96 Å and O–In from 2.23 to 2.98 Å.", "relaxation_energy_eV": {"HSE06": 1.29, "DD-r²SCAN": 1.41, "HISS": 1.55, "r²SCAN": 0.67}, "phonon_energy_meV": {"HSE06": 24, "DD-r²SCAN": 25, "HISS": 25, "r²SCAN": 20}, "Huang_Rhys_factor": {"HSE06": 47.0, "DD-r²SCAN": 50.0, "HISS": 55.0, "r²SCAN": 26.0}}, {"charge": -1, "net_spin_μB": 1, "structure_in_HSE06": "One Mg lies on a 6-fold site of In, with 6 O at 2.05 to 2.52 Å. A 6-fold site of In is empty, 3.97 Å from the Mg. Of the host's other atoms, these have drawn together: O–O from 2.96 to 1.30 Å. Of the host's other atoms, these have drawn apart: O–In from 2.23 to 3.14 Å and O–In from 2.23 to 3.17 Å.", "relaxation_is_a_rough_one_from_an_extended_curve_in": "HSE06, DD-r²SCAN and r²SCAN", "relaxation_energy_eV": {"HSE06": 1.88, "DD-r²SCAN": 1.96, "HISS": 2.03, "r²SCAN": 1.56}, "phonon_energy_meV": {"HSE06": 29, "DD-r²SCAN": 29, "HISS": 30, "r²SCAN": 30}, "Huang_Rhys_factor": {"HSE06": 60.0, "DD-r²SCAN": 62.0, "HISS": 63.0, "r²SCAN": 48.0}}], "electron_capture": {"reaction": "Mg_In–v_In(0) + e⁻ → Mg_In–v_In(-1)", "centre": "neutral", "energy_released_eV": {"HSE06": 1.01, "DD-r²SCAN": 1.48, "HISS": 1.56, "r²SCAN": 0.82}, "barrier_rests_on_an_extended_curve_in": "DD-r²SCAN", "barrier_on_the_curves_eV": {"DD-r²SCAN": 0.03, "HISS": 0.03, "r²SCAN": 0.09}, "Marcus's_barrier_eV": {"HSE06": 0.05, "DD-r²SCAN": 0.01, "HISS": 0.01}, "absorbed_light_that_frees_the_carrier_eV": {"HSE06": 2.31, "DD-r²SCAN": 2.89, "HISS": 3.11, "r²SCAN": 1.48}, "no_cross_section": "No usable electron–phonon coupling was obtained."}, "hole_capture": {"reaction": "Mg_In–v_In(-1) + h⁺ → Mg_In–v_In(0)", "centre": "attractive", "energy_released_eV": {"HSE06": 1.59, "DD-r²SCAN": 2.04, "HISS": 1.99, "r²SCAN": 0.85}, "barrier_rests_on_an_extended_curve_in": "HSE06, DD-r²SCAN, HISS and r²SCAN", "barrier_on_the_curves_eV": {"HSE06": 0.0, "DD-r²SCAN": 0.03, "HISS": 0.01, "r²SCAN": 0.03}, "Marcus's_barrier_eV": {"HSE06": 0.0, "DD-r²SCAN": 0.02, "HISS": 0.01}, "emitted_light_eV": {"HSE06": 0.3, "DD-r²SCAN": 0.63, "HISS": 0.44, "r²SCAN": 0.19}, "no_cross_section": "No usable electron–phonon coupling was obtained."}, "agreement_between_methods": {"the_level_lies": {"in the gap's upper half": "HSE06, DD-r²SCAN, HISS and r²SCAN"}, "the_lower_barrier_on_the_curves_is": {"the hole's": "HSE06 and r²SCAN", "neither, within 0.05 eV or both too high": "DD-r²SCAN and HISS"}, "the_electron's_capture_is": {"not inverted": "HSE06, DD-r²SCAN, HISS and r²SCAN"}, "the_hole's_capture_is": {"inverted": "HSE06, DD-r²SCAN, HISS and r²SCAN"}, "range_of_λ_among_the_hybrids_as_percent_of_its_mean": 12}, "atoms_in_HSE06": {"orbital_that_takes_the_carrier": "By Löwdin's projections at x = 0.5 and one k-point, which can make like atoms differ, it has 44% on O2 (mostly p) and 42% on O1 (mostly p), and 1% on the half of the atoms that is furthest from the defect.", "bonds_and_near_distances_that_change_most_Å_from_0_to_-1": ["In2–O1 2.973 → 2.419", "O8–O1 3.498 → 4.044", "O1–O11 3.169 → 3.698", "O2–O11 3.054 → 3.564", "O1–In3 2.994 → 2.497", "In4–O2 2.962 → 2.479", "O2–Mg1 2.821 → 2.519", "O1–O2 1.189 → 1.301", "In5–O12 2.263 → 2.171"], "shortest_distances_between_a_vacancy's_neighbours_Å": ["O–O 1.19 → 1.30 (2.96 in the perfect crystal)", "O–O 3.05 → 3.08 (2.83 in the perfect crystal)", "O–O 2.82 → 3.32 (2.81 in the perfect crystal)", "O–O 2.83 → 3.32 (2.81 in the perfect crystal)", "O–O 3.07 → 3.09 (2.83 in the perfect crystal)", "O–O 3.08 → 3.10 (2.81 in the perfect crystal)"], "columns": "atom | place at x = 0, in Å from the defect's middle | move to x = 1, in Å | moments at x = 0 and 1, in μB | Bader charges likewise", "nearest_atoms": ["Mg1 | 1.59 0.28 -2.43 | -0.04 -0.03 0.11 | 0.01 0.00 | 1.75 1.76", "O1 | -0.24 -0.02 0.69 | 0.60 -0.06 0.13 | 0.94 0.43 | -0.04 -0.43", "O2 | -0.16 0.69 -0.25 | 0.52 0.08 0.09 | 0.93 0.50 | -0.05 -0.39", "O3 | 2.83 -0.63 -3.69 | -0.01 0.01 0.02 | 0.00 0.00 | -1.39 -1.39", "O4 | 0.48 1.74 -3.44 | -0.01 -0.01 0.02 | 0.00 0.00 | -1.38 -1.37", "O5 | 0.09 -0.98 -3.19 | -0.01 -0.01 0.00 | 0.00 0.00 | -1.37 -1.37", "O6 | 2.67 1.71 -1.24 | 0.07 -0.02 -0.01 | 0.01 0.01 | -1.36 -1.36", "O7 | 2.38 -1.04 -0.92 | 0.09 -0.04 -0.01 | 0.00 0.00 | -1.36 -1.36", "O8 | -2.60 1.92 -1.02 | -0.04 0.00 0.00 | 0.02 0.01 | -1.28 -1.29", "O9 | -2.63 -1.20 1.63 | -0.04 0.00 0.01 | 0.02 0.01 | -1.28 -1.28", "In1 | -1.19 -1.92 2.91 | 0.00 0.03 -0.03 | 0.00 0.00 | 1.93 1.93", "In2 | 1.58 0.39 3.01 | -0.07 0.04 -0.12 | 0.01 0.00 | 1.93 1.96", "O10 | -2.32 1.81 2.05 | -0.04 0.02 0.03 | 0.00 0.00 | -1.29 -1.29", "O11 | -2.33 -1.11 -1.43 | -0.04 -0.02 -0.02 | 0.00 0.00 | -1.29 -1.28", "In3 | 1.61 -2.36 0.52 | -0.07 0.11 0.01 | 0.01 0.00 | 1.93 1.95", "O12 | 2.38 1.76 1.54 | 0.11 0.06 0.01 | 0.00 0.00 | -1.31 -1.31", "In4 | 1.60 3.06 0.04 | -0.07 -0.11 -0.01 | 0.01 0.00 | 1.93 1.96", "In5 | 4.02 2.57 2.87 | 0.01 0.00 0.00 | 0.00 0.00 | 1.96 1.97"]}, "curves_in_HSE06": {"columns": "x | Q in u½Å | the cell's energy in eV above its own minimum, of Mg_In–v_In(0) | of Mg_In–v_In(-1). Brackets mark a point that the curve leaves out, as one charge's electrons are changing their state there or before it, and a dash one that wasn't obtained.", "points": ["-1.25 | -5.72 | 2.618 | –", "-0.94 | -4.28 | 1.415 | –", "-0.63 | -2.85 | 0.611 | –", "-0.31 | -1.41 | 0.146 | (1.882)", "0.00 | 0.00 | 0.000 | (1.546)", "0.17 | 0.76 | 0.040 | 1.194", "0.33 | 1.52 | 0.159 | 0.793", "0.50 | 2.28 | 0.352 | 0.463", "0.67 | 3.04 | 0.611 | 0.214", "0.83 | 3.80 | (0.898) | 0.056", "1.00 | 4.56 | (1.072) | 0.000", "1.27 | 5.78 | (1.294) | 0.160", "1.51 | 6.89 | (1.787) | 0.622", "1.75 | 7.98 | (2.601) | 1.416", "2.00 | 9.11 | – | 2.607"]}, "host_crystal": {"primitive_cell_Å": ["5.0785 5.0785 5.0785", "5.0785 -5.0785 -5.0785", "-5.0785 5.0785 -5.0785"], "supercell_matrix": [[-1, 1, 0], [-1, -1, -2], [-1, -2, -1]], "nearest_image_Å": 14.4, "means_over_directions_in_r²SCAN": {"optical_permittivity": 4.31, "static_permittivity": 10.5, "mean_longitudinal_optical_phonon_meV": 70}, "masses_of_one_band_and_valley_in_HSE06": {"electron": {"density_of_states": 0.22, "harmonic_mean": 0.22}, "hole": {"density_of_states": 5.0, "harmonic_mean": 4.4}}}, "notes_on_the_results": {"notes_with_values_in_HSE06_unless_they_name_another_method": ["In HSE06, DD-r²SCAN and HISS the carrier changes its orbital on the defect between the minima. The curves keep to one orbital, so barriers beyond that change are less sure.", "In HSE06, DD-r²SCAN and HISS an atom moves by over 0.6 Å, so one straight vibration describes the change only roughly.", "In r²SCAN the carrier moves to other atoms on the way to the valence band, and the curves follow it. Its first orbital might give a lower barrier."]}, "run_times": ["HSE06 relaxation and search for lower electronic states in our DFT code, 3 runs (159 atoms): 27 to 45 s each on one H100.", "HSE06 in our DFT code: both charges' relaxations, the points of both curves, and the searches for lower electronic states (159 atoms): 317 s on one H100.", "HSE06 relaxation of the perfect supercell, and band edges in the primitive cell, in our DFT code (160 atoms): 18 s on one H200.", "DD-r²SCAN in our DFT code: both charges' relaxations, the points of both curves, and the searches for lower electronic states (159 atoms): 442 s on one H100.", "DD-r²SCAN relaxation of the perfect supercell, and band edges in the primitive cell, in our DFT code (160 atoms): 17 s on one H100.", "HISS in our DFT code: both charges' relaxations, the points of both curves, and the searches for lower electronic states (159 atoms): 558 s on one H100.", "HISS relaxation of the perfect supercell, and band edges in the primitive cell, in our DFT code (160 atoms): 38 s on one H200.", "r²SCAN in our DFT code: both charges' relaxations, the points of both curves, and the searches for lower electronic states (159 atoms): 1,500 s on 32 vCPUs (Intel Xeon 6975P-C).", "r²SCAN relaxation of the perfect supercell, and band edges in the primitive cell, in our DFT code (160 atoms): 28 s on 32 vCPUs (AMD EPYC)."]}